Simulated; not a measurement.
{"formula": "PbMn3(PO4)3", "space_group": "Imma", "property": "electric field gradients and quadrupole couplings", "method": {"name": "r²SCAN+U (U = 1.7 eV on Mn)", "program": "dft", "known_error": "In our tests on 74 crystals, none a known magnet or with a U, 83 quadrupole couplings lay typically 10% from the measured ones, but small ones can be far off, and in four salts with nearly degenerate d orbitals Fe's Mössbauer splittings were mostly 1.6 to 3 times too large."}, "notes": ["The gradients are for atoms at rest. Vzz is the tensor's principal value of largest size. A coupling is the size of eQVzz/h, for the isotope's tabulated quadrupole moment Q (Stone, IAEA, INDC(NDS)-0833, 2021). A site's number counts its element's sites in the structure's order.", "Spin–orbit coupling is left out, which can move the gradients at and beside Pb. In our tests it moved some heavy elements' by next to nothing, and Bi's in Bi₂Se₃ by over half.", "We haven't compared a gradient at Pb with measurement, so the known error doesn't cover it.", "The gradients are those of the magnetic state, whose order, uneven filling of the orbitals or slight distortion can give a site a gradient or an asymmetry that the structure's symmetry forbids. Where it makes a site's atoms differ, the largest is given. An NQR line leaves out the hyperfine field of that order, which would split it.", "The remaining notes are on the crystal's structure and ground state.", "In our tests on oxides of divalent Mn or Ni, the gap in r²SCAN with a U was mostly too narrow, by up to 1.8 eV.", "r²SCAN+U can choose the wrong magnetic order, or give one to a crystal that really has none."], "caution": "Some of these results are doubtful; see the notes after them.", "values": {"sites": {"Pb": {"Vzz_1e21_V_per_m2": 4.42, "asymmetry": 0.13}, "Mn1": {"Vzz_1e21_V_per_m2": 2.59, "asymmetry": 0.01, "Vzz_axis": "along c", "isotope": "55Mn", "quadrupole_coupling_size_MHz": 20.7, "highest_NQR_line_MHz": 6.2}, "Mn2": {"Vzz_1e21_V_per_m2": 3.15, "asymmetry": 0.64, "Vzz_axis": "at 51° to its shortest bond (to O)", "isotope": "55Mn", "quadrupole_coupling_size_MHz": 25.1, "highest_NQR_line_MHz": 7.05}, "P1": {"Vzz_1e21_V_per_m2": 1.14, "asymmetry": 0.73}, "P2": {"Vzz_1e21_V_per_m2": -3.4, "asymmetry": 0.79}, "O1": {"Vzz_1e21_V_per_m2": 8.02, "asymmetry": 0.62, "isotope": "17O", "quadrupole_coupling_size_MHz": 4.96, "highest_NQR_line_MHz": 1.4}, "O2": {"Vzz_1e21_V_per_m2": 7.57, "asymmetry": 0.47, "isotope": "17O", "quadrupole_coupling_size_MHz": 4.69, "highest_NQR_line_MHz": 1.35}, "O3": {"Vzz_1e21_V_per_m2": 9.48, "asymmetry": 0.88, "isotope": "17O", "quadrupole_coupling_size_MHz": 5.87, "highest_NQR_line_MHz": 1.58}, "O4": {"Vzz_1e21_V_per_m2": 8.78, "asymmetry": 0.57, "isotope": "17O", "quadrupole_coupling_size_MHz": 5.44, "highest_NQR_line_MHz": 1.54}}}, "structure": {"cell": {"a": 10.328, "b": 13.917, "c": 6.661}, "sites": [["Pb", "4e", 0, 0.25, 0.3864], ["Mn", "4a", 0, 0, 0], ["Mn", "8g", 0.25, 0.6325, 0.25], ["P", "4e", 0, 0.25, 0.908], ["P", "8g", 0.25, 0.073, 0.25], ["O", "8h", 0, 0.1602, 0.0403], ["O", "8i", 0.1181, 0.25, 0.7645], ["O", "16j", 0.1385, -0.0007, 0.1986], ["O", "16j", 0.2076, 0.1333, 0.4287]], "relaxed_in": "r²SCAN+U (U = 1.7 eV on Mn)", "starting_structure": "a measured one from the Crystallography Open Database"}, "ground_state": {"method": "r²SCAN+U", "program": "dft", "energy_above_hull_meV_per_atom": 0, "magnetic_order": "antiferromagnetic"}, "notes_on_the_results": {"notes": ["By Löwdin's projections, Mn1's d orbitals hold 4.96 electrons, and dxy + dx²−y² − (dxz + dyz)/2 − dz² is +0.20, with z along the axis of Vzz; Mn2's d orbitals hold 5.19 electrons, and dxy + dx²−y² − (dxz + dyz)/2 − dz² is +0.02, with z along the axis of Vzz. These counts move charge from anions to cations, so they compare only between sites with like neighbours, and to about 0.03 electron. A positive imbalance makes Vzz more positive, but uneven p orbitals, which aren't counted, often outweigh it.", "Where the asymmetry is near 1, Vzz's sign and axis say little.", "The remaining notes are on the crystal's structure and ground state.", "The electrons with a U may settle in several states, and this is the lowest that a search found in this cell.", "The ground state's band edges weren't searched for again with spin–orbit coupling, so its gap with that may be too wide."]}, "run_times": {"this_property": ["r²SCAN+U single point with electric field gradients (76 atoms, 48 k-points, spin-polarised): 1.9 min on 16 vCPUs (AMD EPYC).", "r²SCAN+U single point (76 atoms, 48 k-points, spin-polarised): 3.0 min on 16 vCPUs (AMD EPYC).", "Together these used 78 vCPU-minutes."]}}